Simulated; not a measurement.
{"formula": "Sn5W8O22", "space_group": "P6_3/m", "property": "point defect", "of": {"defect": "N on O's site", "site": ["O", "12i", 0.1336, 0.72, 0.0029]}, "method": {"name": "r²SCAN supercell at one k-point, searched from several starting structures in PBEsol, relaxed in VASP, given its energies by single points in our DFT code, corrected for its size, and set against HSE06's band edges", "program": "VASP 6.6.1 for the supercells' structures, with our DFT code for their energies, our DFT code for the band edges and the permittivity, and pydefect 0.10.1 for the correction", "known_error": "Twenty-four acceptors' levels were 0.26 eV from measured ones on average, and mostly too deep; formation energies were 0.5 eV off for Schottky and Frenkel pairs, nearly all in halides, and a like calculation of neutral oxygen vacancies was 0.8 eV off. All those tests but the oxygen vacancies' had VASP's energies for the supercells, and not our DFT code's. The cells weren't relaxed again in our DFT code, which would usually change the energies only slightly."}, "notes": ["N₂ and O₂ are taken as no richer than at 1000 K and 1 bar, and all else is at 0 K.", "Only the nearest neighbours are listed, so longer bonds may be left out.", "The remaining notes are on the crystal's structure and ground state.", "The gap in r²SCAN is typically 20 to 30% too narrow, by our tests."], "caution": "Some of these results are doubtful; see the notes after them.", "structure": {"cell": {"a": 7.735, "c": 18.634}, "sites": [["Sn", "4f", "1/3", "2/3", 0.0681], ["Sn", "6h", 0.1153, 0.3109, 0.25], ["W", "4f", "1/3", "2/3", 0.6702], ["W", "12i", 0.0561, 0.2225, 0.5599], ["O", "2a", 0, 0, 0.25], ["O", "6h", 0.4656, 0.1657, 0.25], ["O", "12i", 0.0563, 0.2334, 0.1224], ["O", "12i", 0.1219, 0.465, 0.6246], ["O", "12i", 0.1336, 0.72, 0.0029]], "relaxed_in": "r²SCAN", "starting_structure": "a calculated one from the Open Quantum Materials Database"}, "values": {"host_band_gap_eV": 2.36, "stable_charges": null, "transition_levels": [{"charges": "+3/-1", "above_valence_band_eV": null, "below_conduction_band_eV": null}], "formation_energy_with_fermi_level_at_valence_band_top_eV": {"+3": null, "-1": 2.62}, "formation_energy_with_fermi_level_in_mid_gap_eV": 1.44, "growth_for_these_energies": {"favours_the_defect": "most", "chemical_potentials_from_elements_at_0_K_eV": {"N": -1.03, "O": -2.93}, "in_equilibrium_with": ["the phases into which the crystal would decompose, in its place", "N₂ gas at 1000 K and 1 bar", "solid W₁₇O₄₇ from the Materials Project", "solid W₁₈O₄₉ from the Materials Project"]}}, "ground_state": {"method": "r²SCAN", "program": "our DFT code", "energy_above_hull_meV_per_atom": 6, "magnetic_order": "none"}, "notes_on_the_results": {"notes": ["Charges from +3 to −1 were calculated, in a supercell of 210 atoms whose images lie 13.4 Å apart. There, at one mean-value k-point, away from Γ, VASP relaxed 17 defect structures with PBEsol, and then, with r²SCAN, the best at each charge that the defect held. A relaxation stops, often at its first step in the second functional, once it is predicted to gain under 4 meV more in the first or 8 meV in the second, and that gain is counted. One that runs out of steps may have up to 50 meV left. The size correction (after Kumagai and Oba) uses a static permittivity of 16 to 25 by axis. Of three sites it is on the one that is lowest at a charge of −1, by 0.45 and 0.91 eV in PBEsol. Its other charges were started only there, and on another site its levels may differ. Of the five sites that O has, only three were calculated.", "Aligned by the mean electrostatic potential, HSE06's valence-band top lies 0.32 eV below r²SCAN's, and its conduction-band bottom 0.38 eV above r²SCAN's, whose gap is 1.66 eV with the supercell's settings. These values leave out spin–orbit coupling, which narrows the ground state's gap by 0.07 eV. Unless it is said below, a deep level stays put while those edges move, so its depth changes by that edge's shift.", "The formation energies and levels are from single points in our DFT code with r²SCAN, at the same k-point, on the structures that VASP relaxed: the perfect cell's and the defect's at charges of +3, +2, +1, 0 and −1. The elements' energies are our DFT code's too, as the chemical potentials are. The structures, the spins, the orbitals that decide which states count and the trapped hole's binding are VASP's. So are r²SCAN's own gap and band edges above.", "The level (+3/−1) is where those two charges cross, but the charge 0 may be stable between them, since the search for a trapped hole found only one that has at most a quarter of its orbital on any one atom, and whose depth this method can't give. The charge of +3 may not be stable at all, since the state at a charge of 0 may lie lower.", "At a charge of −1, it has 2 W at 1.94 to 1.97 Å and 1 Sn at 2.12 Å, where O had 2 W at 2.00 to 2.03 Å and 1 Sn at 2.16 Å. At a charge of +3, it has 2 W at 1.85 to 1.97 Å, where O had 2 W at 2.00 to 2.03 Å and 1 Sn at 2.16 Å (of which 1 Sn is now 2.40 Å away).", "These energies put the crystal 6 meV per atom above its competing phases of other formulas, which is within the functional's error, so it is taken as level with them, which narrows the chemical potentials' range or fixes them.", "This method gives each carrier all of its band edge's move from r²SCAN to HSE06, or none of it, though a carrier may really take a part. Carriers that several atoms near the defect share are given none, which may leave the calculated state too low at a charge of +2 and +1. Carriers in a wide orbital are given all of it, which raises the calculated state by 0.3 eV at a charge of +2, and may be too much. So the energy at a charge of +2 or +1 turns on that, and isn't settled.", "These further numbers aren't settled. A state at a charge of 0 isn't counted, since a carrier might trap itself more deeply. At a charge of 0 the search for a trapped hole found one that is bound by 0.33 eV, but only 13% of it lies on its leading atom. The distortion that traps the hole costs 0.41 eV, so that its light would peak at 1.62 eV.", "With two or more holes, this defect may have a lower structure than the search found, since the atoms around it can then bond or move in more ways than were tried. So the values that this is likeliest to change aren't given, and the others are for the structures that were found."]}, "run_times": {"this_property": ["Our DFT code, HSE06 single point with band energies (70 atoms, 9 k-points, bands at 1 k-point): 3.8 min on 32 vCPUs (AMD EPYC).", "Our DFT code, r²SCAN single point with band energies (70 atoms, 32 k-points, bands at 4 k-points): 19 s on 16 vCPUs (AMD EPYC).", "Our DFT code, r²SCAN DFPT Γ-point phonons, permittivity and Born charges with their ground state (70 atoms, 32 k-points, further k-points of its own for the field's response): 17 min on 16 vCPUs (AMD EPYC).", "pydefect, finite-size charge corrections, 44 runs: 2 to 13 s each on 4 vCPUs (AMD EPYC), summing to 4.4 min.", "Our DFT code, r²SCAN single point, 4 runs (210 atoms, 1 k-point): from 2.5 min to 4.7 min (charged cell) on 4 vCPUs (Intel Xeon), summing to 14 min.", "Our DFT code, r²SCAN single point, 2 runs (210 atoms, 1 k-point, spin-polarised): 2.1 min (charged cell) and 2.1 min on 16 vCPUs (Intel Xeon).", "Its runs, timed or not, include those on the perfect crystal, and any on an element, but not those behind its hull of competing phases."]}}